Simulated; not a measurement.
{"formula": "Y2CrSbO7", "space_group": "Imma", "property": "magnetic ground state among collinear orders", "method": {"name": "r²SCAN+U (U = 1 eV on Cr)", "program": "dft", "known_error": "On oxides and halides with a U in our tests, it told rightly whether a magnet has a net moment or is an antiferromagnet in 158 of 184, missed measured ordered moments by 0.3 μB on average, and gave an order to 10 of 11 that really have none. Its competing phases and elements may have used one too. Put on one zero, their energies agreed within 0.13 meV per atom in nine of ten, but about one magnetic run in fifty ended in another state."}, "notes": ["The moments are spins alone, and a site's is that within a sphere whose radius is about 0.4 of its atom's shortest bond.", "The values with spin–orbit coupling rest on a further run, with no atom moved and the spins started along c. All the others leave it out.", "In our tests on oxides, the gap in r²SCAN with a U missed measured ones by 0.5 eV on average, and was about as often too wide as too narrow."], "caution": "Some of these results are doubtful; see the notes after them.", "values": {"magnetic_order": "ferromagnetic", "kind_of_order_is_decided_in_this_method": false, "net_moment_μB_per_formula_unit": 3.0, "magnetisation_T": 0.26, "site_moments_μB": {"Cr": 2.48}, "with_spin_orbit": {"sizes_of_spin_moments_μB": {"Cr": 2.48}, "net_spin_moment_μB_per_formula_unit": 3.0}, "without_it_on_the_same_k_points": {"sizes_of_spin_moments_μB": {"Cr": 2.48}, "net_spin_moment_μB_per_formula_unit": 3.0}, "list_of_orders": [{"order": "spins opposed in none of the Cr–Cr pairs at 3.59 Å, half at 6.24 Å and all at 7.25 Å", "energy_meV_per_magnetic_atom": 0.0}, {"order": "parallel spins", "energy_meV_per_magnetic_atom": 0}, {"order": "spins opposed in none of the Cr–Cr pairs at 3.59 Å, all at 6.24 Å and none at 7.25 Å", "energy_meV_per_magnetic_atom": 0.1}, {"order": "spins opposed in half of the Cr–Cr pairs at 3.59 Å, none at 6.24 Å and none at 7.25 Å", "energy_meV_per_magnetic_atom": 3.2}, {"order": "spins opposed in all of the Cr–Cr pairs at 3.59 Å, none at 6.24 Å and none at 7.25 Å", "energy_meV_per_magnetic_atom": 6.7}]}, "measured": ["Measured on Y2CrSbO7 (pyrochlore, Cr/Sb disordered, Fd-3m): saturation moment per atom 0.2355 μB (powder, in a saturating field, SQUID magnetometry)."], "structure": {"cell": {"a": 7.186, "b": 7.253, "c": 10.154}, "sites": [["Y", "4a", 0, 0, 0], ["Y", "4c", 0.25, 0.25, 0.25], ["Cr", "4d", 0.25, 0.25, 0.75], ["Sb", "4b", 0, 0, 0.5], ["O", "4e", 0, 0.25, 0.1277], ["O", "4e", 0, 0.25, 0.4197], ["O", "4e", 0, 0.25, 0.8387], ["O", "16j", 0.2039, 0.0387, 0.6261]], "relaxed_in": "r²SCAN+U (U = 1 eV on Cr)", "starting_structure": "a calculated one from the Materials Project"}, "ground_state": {"method": "r²SCAN+U", "program": "dft", "energy_above_hull_meV_per_atom": 0}, "notes_on_the_results": {"notes": ["By their coarse meshes of k-points, the list's energies can be several meV off.", "The magnetic order is undecided, since the lowest states are too close to rank with confidence. One of them has opposed spins and no net moment, and the values are for another.", "This is the lowest state found from ten collinear starts. The list's distances and energies, per Cr, are from rougher runs with fewer k-points, on the structure relaxed from parallel spins. With the full k-points, and relaxed only where that promised a gain, the best other state lies within 0.1 meV per Cr of it. The gap depends on the order: in r²SCAN+U and on the same k-points, another state, with opposed spins and no net moment, has a gap that is 0.12 eV wider. In the rougher runs, an opposed order at +0.1 meV per Cr has a gap in r²SCAN+U that is 0.20 eV wider than parallel spins'. The list leaves out further states, from +3.4 up."]}}